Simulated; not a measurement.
{"formula": "Yb2Ni12P7", "space_group": "P-6", "property": "relaxed structure and ground state", "method": {"name": "PBE", "program": "dft", "in_general": "The crystal is relaxed with density functional theory in a plane-wave PAW code, using PBE, a GGA functional, with spin. DFT starts from a learned potential's guess (PET-MAD or PET-OMat) where that lies near the starting structure, and from the starting structure too where the guess goes far. A few collinear magnetic orders are tried wherever a moment survives, and the relaxation keeps the starting symmetry unless such an order lowers it. All this is at 0 K, for perfectly ordered crystals, without zero-point energy, spin–orbit coupling, a Hubbard U or long-range dispersion forces."}, "notes": ["Yb's 4f electrons are in the valence. Functionals often place such levels poorly, and we haven't tested PBE on them."], "values": {"volume_Å3_per_atom": 12.4, "density_g_per_cm3": 8.08, "formation_energy_eV_per_atom": -0.74, "band_gap_eV": 0.0, "magnetic_order": "none"}, "structure": {"cell": {"a": 9.064, "c": 3.659}, "sites": [["Yb", "1a", 0, 0, 0], ["Yb", "1d", "1/3", "2/3", 0.5], ["Ni", "3j", 0.0985, 0.3919, 0], ["Ni", "3j", 0.3922, 0.2137, 0], ["Ni", "3k", 0.0486, 0.7633, 0.5], ["Ni", "3k", 0.5435, 0.1187, 0.5], ["P", "1e", "2/3", "1/3", 0], ["P", "3j", 0.0772, 0.6283, 0], ["P", "3k", 0.2599, 0.0396, 0.5]], "relaxed_in": "PBE", "starting_structure": "a calculated one from the Materials Project", "before_relaxation": {"space_group": "P-6", "cell": {"a": 9.016, "c": 3.658}, "sites": [["Yb", "1a", 0, 0, 0], ["Yb", "1d", "1/3", "2/3", 0.5], ["Ni", "3j", 0.1019, 0.394, 0], ["Ni", "3j", 0.3903, 0.2104, 0], ["Ni", "3k", 0.0469, 0.764, 0.5], ["Ni", "3k", 0.5464, 0.1195, 0.5], ["P", "1e", "2/3", "1/3", 0], ["P", "3j", 0.0746, 0.6274, 0], ["P", "3k", 0.2617, 0.0375, 0.5]]}}, "notes_on_the_results": {"notes": ["Relaxed Yb₂Ni₁₂P₇: space group P-6, 21 atoms in the primitive cell, 12.40 Å³ per atom, 8.08 g/cm³", "Neighbours: Yb1 has 6 P at 2.86 Å and 12 Ni (6 at 3.01, 3 at 3.08 and 3 at 3.20 Å) [YbP₆ trigonal prism; 3 more P at 3.77 Å]. Yb2 has 6 P at 2.84 Å and 9 Ni (6 at 2.96 and 3 at 3.11 Å) [YbP₆ trigonal prism; 3 more P at 3.76 Å]. Ni1 and Ni3 have 4 P at 2.25 to 2.34 Å, 5 Ni at 2.50 to 2.81 Å and 3 Yb at 2.96 to 3.20 Å [NiP₄ tetrahedron, angles 104 to 113°]. Ni2 has 4 P (1 at 2.16, 1 at 2.23 and 2 at 2.32 Å), 7 Ni at 2.50 to 2.70 Å and 1 Yb at 3.08 Å [NiP₄ tetrahedron, angles 98 to 115°]. Ni4 has 5 P (1 at 2.30, 2 at 2.49 and 2 at 2.57 Å) and 9 Ni at 2.66 to 2.93 Å. P1 has 9 Ni (3 at 2.16 and 6 at 2.49 Å) [PNi₉ tricapped trigonal prism]. P2 has 7 Ni (5 at 2.23 to 2.29 and 2 at 2.57 Å) and 2 Yb at 2.84 Å. P3 has 7 Ni at 2.27 to 2.34 Å and 2 Yb at 2.86 Å. The shortest Yb–Yb distance is 3.66 Å.", "Formation energy: −0.740 eV per atom, from fcc Yb (space group Fm-3m), ferromagnetic fcc Ni (space group Fm-3m) and black P (space group Cmce; measured enthalpies usually start from red P or else from white P, which lies higher).", "Magnetism: no moments. No lower state came from starting with parallel or opposed spins.", "Band gap (PBE): none, so it is a metal. The density of states at the Fermi level, averaged over about 0.1 eV, is 0.82 per eV per atom."]}, "run_times": {"this_calculation": ["PBE single point, 12 runs (21 atoms): from 25 s (160 k-points, light settings) to 8.7 min (160 k-points, spin-polarised, light settings) on 4 vCPUs, summing to 62 min.", "PBE single point, 4 runs: from 32 s (21 atoms, 504 k-points) to 6.5 min (42 atoms, 80 k-points, spin-polarised, light settings) on 16 vCPUs, summing to 13 min.", "PBE relaxation (21 atoms, 250 k-points, 6 steps): 2.8 min on 16 vCPUs (Intel Xeon).", "PBE single point with band energies (21 atoms, 275 k-points, bands at 132 k-points): 43 s on 16 vCPUs (AMD EPYC).", "Together these used 8.6 vCPU-hours."]}}